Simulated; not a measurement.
{"formula": "PdPt3Cu2", "space_group": "Fddd", "property": "relaxed structure and formation energy", "method": {"name": "r²SCAN", "program": "dft", "known_error": "On alloys and other crystals with few anions or none in our tests, it missed measured formation enthalpies by 0.05 eV per atom and volumes by 1.5% on average. Its competing phases and elements may have used any of our builds. Put on one zero, their energies agreed within 0.13 meV per atom in nine of ten, but about one magnetic run in fifty ended in another state."}, "notes": ["A learned potential took the relaxation's first steps, and DFT finished it. No distortion of lower symmetry was looked for, except any that an order of spins or orbitals brings, so the crystal may be unstable against one.", "The values with spin–orbit coupling rest on a further run, with no atom moved. All the others leave it out.", "The hull is built from a list of measured and predicted phases of these elements, in the same method. Most of those were relaxed by a learned potential and then loosely by DFT, which in a few left the potential's cell as it was.", "In our tests the cohesive energies of 22 transition metals missed by 0.4 eV per atom on average, and a compound carries its elements' errors in proportion.", "The states at the Fermi level are averaged over about 0.1 eV.", "A label such as Pt1 counts that element's sites, in the structure's order.", "The formation energy is relative to fcc Pd (ferromagnetic in r²SCAN, unlike the real metal; the moments lower that metal by about 10 meV per Pd atom), fcc Pt and fcc Cu."], "structure": {"origin_choice": 2, "cell": {"a": 5.439, "b": 7.665, "c": 16.276}, "sites": [["Pd", "8a", 0.125, 0.125, 0.125], ["Pt", "8b", 0.125, 0.125, 0.625], ["Pt", "16g", 0.125, 0.125, 0.4608], ["Cu", "16g", 0.125, 0.125, 0.292]], "relaxed_in": "r²SCAN", "before_relaxation": {"source": "a calculated one from the Alexandria database", "space_group": "Fddd", "origin_choice": 2, "cell": {"a": 5.512, "b": 7.714, "c": 16.472}, "sites": [["Pd", "8a", 0.125, 0.125, 0.125], ["Pt", "8b", 0.125, 0.125, 0.625], ["Pt", "16g", 0.125, 0.125, 0.4608], ["Cu", "16g", 0.125, 0.125, 0.2922]]}}, "values": {"formation_energy_eV_per_atom": -0.119, "energy_above_hull_meV_per_atom": 24, "cohesive_energy_eV_per_atom": 4.94, "band_gap_eV": 0.0, "states_at_fermi_level_per_eV_per_atom": 0.98, "unenhanced_sommerfeld_coefficient_mJ_per_K2_per_mol_of_atoms": 2.31, "density_g_per_cm3": 16.03, "volume_Å3_per_atom": 14.14, "magnetic_order": "none", "formation_energy_with_spin_orbit_eV_per_atom": -0.116, "band_gap_with_spin_orbit_eV": 0.0, "states_at_fermi_level_with_spin_orbit_per_eV_per_atom": 0.94, "dimensions_of_bonding": 3, "is_polar": false, "nearest_neighbours_Å": {"Pt–Pt": 2.67, "Pt–Cu": 2.7, "Pd–Cu": 2.71}, "neighbours": {"Pd": "6 Cu (4 at 2.71 and 2 at 2.72 Å) and 6 Pt (2 at 2.72 and 4 at 2.73 Å) [cuboctahedron]", "Pt1": "6 Pt (2 at 2.67 and 4 at 2.73 Å), 4 Cu at 2.71 Å and 2 Pd at 2.72 Å [cuboctahedron]", "Pt2": "5 Pt (3 at 2.67 and 2 at 2.73 Å), 5 Cu (2 at 2.70, 2 at 2.72 and 1 at 2.75 Å) and 2 Pd at 2.73 Å [cuboctahedron]", "Cu": "7 Pt at 2.70 to 2.75 Å, 3 Pd (2 at 2.71 and 1 at 2.72 Å) and 2 Cu at 2.72 Å [cuboctahedron]"}, "lowest_mixture_of_other_formulas": [{"formula": "PdPt2Cu", "space_group": "Imma", "share_of_atoms": 0.667, "formation_energy_eV_per_atom": -0.122, "structure_is_by_analogy": true}, {"formula": "PtCu", "space_group": "R-3m", "share_of_atoms": 0.333, "formation_energy_eV_per_atom": -0.184, "structure_is_from": "the Materials Project"}], "energy_above_that_mixture_meV_per_atom": 24}, "notes_on_the_results": {"notes": ["Another structure of this formula, one from OQMD in space group P-3m1, lies 17 meV per atom below the crystal. That structure has a formation energy of −0.135 eV per atom and 14.1 Å³ per atom, and is listed with 6 atoms in its primitive cell. On its own mesh of k-points, that structure's gap is zero in r²SCAN.", "No lower state came from starting with parallel or opposed spins."]}, "run_times": {"relaxation_and_ground_state": ["The learned potential PET-MAD, first guess at the structure, which DFT may not use (12 atoms): 11 s on 4 vCPUs (AMD EPYC).", "r²SCAN single point, 16 runs (12 atoms): from 10 s (48 k-points, spin-polarised) to 62 s (189 k-points, spin-polarised, light settings) on 4 vCPUs, summing to 8.3 min.", "r²SCAN single point, 4 runs (spin-polarised, light settings): from 23 s to 34 s (both of those: 12 atoms, 189 k-points) on 16 vCPUs (Intel Xeon), summing to 1.8 min.", "r²SCAN relaxation (12 atoms, 256 k-points, 5 steps): 36 s on 16 vCPUs (Intel Xeon).", "r²SCAN single point with band energies (12 atoms, 252 k-points, bands at 212 k-points): 54 s on 16 vCPUs (Intel Xeon).", "r²SCAN single point with density of states (12 atoms, 135 k-points, 1,080-point k-mesh for the density of states): 16 s on 16 vCPUs (Intel Xeon).", "r²SCAN+SOC single point with density of states (12 atoms, 135 k-points, 1,080-point k-mesh for the density of states): 28 s on 16 vCPUs (AMD EPYC).", "Together these used 99 vCPU-minutes."]}}